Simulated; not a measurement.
{"formula": "SrCo3(P2O7)2", "space_group": "P2_1/c", "property": "lattice thermal conductivity", "of": {"temperature_K": 600}, "method": {"name": "the phonons' Boltzmann equation with three-phonon, four-phonon and isotope scattering but none by spins, and wave-like tunnelling between branches, on forces from r²SCAN+U", "program": "The DFT code, phono3py 4.13 and FourPhonon 1.3, with our own scripts for the force constants", "known_error": "In our test of r²SCAN near 300 K on 7 crystals with such strongly damped phonons, it was typically a factor of 1.4 from the measured value, and mostly too low. None of those was a metal or a magnet, or held hydrogen."}, "notes": ["The conductivity is a mean over directions, for the perfect lattice as it is at 0 K, whether or not that survives to this temperature.", "The force constants were fitted to the forces in 70 randomly displaced supercells, with Born charges found by perturbation theory with PBEsol+U, on the crystal as relaxed in that, with a U of 3.32 eV on Co.", "The forces are those of the antiferromagnetic state that was calculated, at 0 K. Heat that the spins carry is left out, and so is their scattering of phonons. That scattering would lower the lattice's part, above all where the spins are disordered. In our test at 300 K, MnF₂, MnO and MnTe, and NiO and Fe₂O₃ with a U, came out at 0.7 to 1.4 times their measured conductivities, but Cr₂O₃ at 3.4 times.", "The strongest bonds set the cubic forces' share, which says little of a loosely held atom.", "The carriers' medians are weighted by the heat that each mode carries, and that of the free path needn't be the product of the other two. These medians follow whichever modes still carry the heat, so more scattering can raise them.", "Branches are counted from the lowest at each wavevector.", "The phonons' mesh has 125 wavevectors, and a listed mode's share of the heat is that of all its equivalent wavevectors together. The modes nearest Γ also stand for the longer waves that the mesh misses, so their shares, and those of the lowest frequencies, depend on the mesh.", "Tunnelling between branches is in the conductivity, and is left out of the shares of the heat and of the medians.", "An element's sites are numbered in the order in which the structure lists them.", "The heat capacity and the diffusivity too are the vibrations' alone.", "Wavevectors q are in the reciprocal axes of the conventional cell.", "The remaining notes are on the crystal's structure and ground state.", "In our tests on oxides, the gap in r²SCAN with a U missed measured ones by 0.5 eV on average, and was about as often too wide as too narrow.", "r²SCAN+U can choose the wrong magnetic order, or give one to a crystal that really has none."], "caution": "Some of these results are doubtful; see the notes after them.", "values": {"conductivity_W_per_m_K": 1.8, "conductivity_by_axis_W_per_m_K": {"a": 1.8, "b": 1.6, "c": 1.9}, "isotopically_pure_conductivity_W_per_m_K": 1.8, "conductivity_in_100_nm_grains_W_per_m_K": 1.6, "conductivity_by_axis_within_one_100_nm_grain_W_per_m_K": {"a": 1.7, "b": 1.5, "c": 1.7}, "frequency_below_which_heat_is_carried_in_100_nm_grains_cm-1": {"50%": 64, "90%": 228}, "percent_of_heat_by_the_lowest_three_branches_in_100_nm_grains": 66, "lattice_thermal_diffusivity_mm2_per_s": 0.58, "isochoric_heat_capacity_MJ_per_m3_K": 3.08, "heat_carriers": {"median_free_path_nm": 12, "median_speed_km_per_s": 3.2, "median_lifetime_ps": 3.2, "percent_of_heat_capacity_that_carries_half_the_heat": 0.46}, "frequency_below_which_heat_is_carried_cm-1": {"50%": 60, "90%": 205}, "percent_of_heat_by_frequency_cm-1": {"0 to 50": 29, "50 to 100": 46, "100 to 150": 9, "150 to 200": 5, "200 to 250": 3, "250 to 300": 1, "300 to 350": 0, "350 to 400": 1, "400 to 450": 0, "450 to 500": 0, "over 500": 5}, "percent_of_heat_by_branch": {"1": 23, "2": 27, "3": 21, "4": 2, "5": 1, "6": 2, "7 to 132": 24}, "modes_that_carry_the_most_heat": [{"branch": 3, "at": "q = (0, 0, 1/5)", "equivalent_wavevectors": 2, "frequency_cm-1": 54, "speed_km_per_s": 6.9, "lifetime_ps": 6.4, "percent_of_heat": 5.3}, {"branch": 3, "at": "q = (1/5, 0, −1/5)", "equivalent_wavevectors": 2, "frequency_cm-1": 61, "speed_km_per_s": 5.8, "lifetime_ps": 4.4, "percent_of_heat": 3.3}, {"branch": 1, "at": "q = (0, 1/5, 1/5)", "equivalent_wavevectors": 4, "frequency_cm-1": 40, "speed_km_per_s": 3.3, "lifetime_ps": 8.6, "percent_of_heat": 3.3}, {"branch": 2, "at": "q = (1/5, 0, −1/5)", "equivalent_wavevectors": 2, "frequency_cm-1": 36, "speed_km_per_s": 3.6, "lifetime_ps": 10, "percent_of_heat": 2.8}, {"branch": 2, "at": "q = (0, 1/5, 0)", "equivalent_wavevectors": 2, "frequency_cm-1": 33, "speed_km_per_s": 3.7, "lifetime_ps": 9.1, "percent_of_heat": 2.8}, {"branch": 3, "at": "q = (1/5, 0, 0)", "equivalent_wavevectors": 2, "frequency_cm-1": 58, "speed_km_per_s": 5.6, "lifetime_ps": 3.9, "percent_of_heat": 2.7}, {"branch": 3, "at": "q = (1/5, 1/5, −1/5)", "equivalent_wavevectors": 4, "frequency_cm-1": 78, "speed_km_per_s": 4.8, "lifetime_ps": 2.9, "percent_of_heat": 2.3}, {"branch": 3, "at": "q = (0, 1/5, 1/5)", "equivalent_wavevectors": 4, "frequency_cm-1": 72, "speed_km_per_s": 5.2, "lifetime_ps": 2.4, "percent_of_heat": 2.3}], "heat_capacity_weighted_anharmonic_linewidth_percent_of_frequency": 4.1, "cubic_forces_at_classical_thermal_displacements_percent_of_harmonic": 19, "four_phonon_percent_of_heat_carrying_phonons_scattering": 12, "tunnelling_percent_of_conductivity": 36}, "structure": {"cell": {"a": 7.483, "b": 7.739, "c": 9.539, "beta": 112.11}, "sites": [["Sr", "2a", 0, 0, 0], ["Co", "2b", 0.5, 0, 0], ["Co", "4e", 0.3137, 0.1257, 0.4731], ["P", "4e", 0.1037, 0.0571, 0.7022], ["P", "4e", 0.3889, 0.704, 0.1941], ["O", "4e", 0.098, 0.5164, 0.8051], ["O", "4e", 0.122, 0.1784, 0.5843], ["O", "4e", 0.1832, 0.629, 0.179], ["O", "4e", 0.2295, 0.1161, 0.8642], ["O", "4e", 0.3438, 0.6242, 0.6125], ["O", "4e", 0.4735, 0.5776, 0.1134], ["O", "4e", 0.5003, 0.711, 0.3646]], "relaxed_in": "r²SCAN+U (U = 2.3 eV on Co)", "starting_structure": "a measured one from the Crystallography Open Database"}, "ground_state": {"method": "r²SCAN+U", "program": "dft", "energy_above_hull_meV_per_atom": 0, "magnetic_order": "antiferromagnetic"}, "notes_on_the_results": {"notes": ["Those differ slightly, which adds to the error of any difference between the runs, and can by itself fail a check.", "The conductivity would be 10% higher without four-phonon scattering, and unchanged in the relaxation-time approximation.", "Our own correction for the longest sound waves, which phono3py's mesh samples poorly, gives 12% of the conductivity.", "The grains' walls are taken to scatter every phonon. The conductivity in grains includes 0.65 W/(m K) of tunnelling, which was calculated again with the walls' scattering added to the modes' widths. The values by axis within one grain include tunnelling.", "Tunnelling isn't calculated again for the mean values without four-phonon scattering and with one isotope of each element, but is held at 0.64 W/(m K).", "By the fitted force constants, the lowest optical mode at Γ is 82 cm⁻¹, with 66% of its kinetic energy on Sr, 15% on O and 12% on Co; and the lowest mode of the waves that double the cell, at q = (0, 0, 1/2), is 61 cm⁻¹, moving the atoms mostly along b, with 33% of its kinetic energy on O, 25% on Co (18% on Co2), 25% on Sr and 17% on P. A mode can be low because its atoms are heavy, so these shares needn't show which atom is held most loosely.", "At 600 K its phonons are strongly damped. Heat then also shifts their frequencies, which is left out, and can change the value by a third or more.", "A separate calculation of its harmonic spectrum, by frozen waves, found no imaginary mode at its own wavevectors."]}, "run_times": {"this_property": ["Drawing of randomly displaced supercells: 6 s on 4 vCPUs (AMD EPYC).", "r²SCAN+U single point, 61 runs (spin-polarised): from 97 s (220 atoms, 1 k-point) to 20 min (220 atoms, 6 k-points) on 16 vCPUs, summing to 6.6 h.", "r²SCAN+U single point, with its SCF unconverged, 12 runs (spin-polarised): from 14 min (132 atoms, 4 k-points) to 5.0 h (220 atoms, 6 k-points) on 16 vCPUs (AMD EPYC), summing to 19 h.", "r²SCAN+U single point, 12 runs (spin-polarised): from 35 min (132 atoms, 4 k-points) to 3.3 h (220 atoms, 4 k-points) on 32 vCPUs, summing to 17 h.", "r²SCAN+U single point (220 atoms, 4 k-points, spin-polarised): 1.7 h on 16 vCPUs (AMD EPYC).", "PBEsol+U single point, 3 runs (44 atoms, spin-polarised): from 23 s (3×3×3 k-mesh) to 2.0 min (80 k-points) on 16 vCPUs (AMD EPYC), summing to 3.5 min.", "PBEsol+U search for the lowest filling of the orbitals (44 atoms, 6 k-points, spin-polarised, light settings): 3.6 min on 4 vCPUs (AMD EPYC).", "PBEsol+U relaxation (44 atoms, 3×3×3 k-mesh, spin-polarised, 7 steps): 79 s on 16 vCPUs (AMD EPYC).", "PBEsol+U single point with band energies, 3 runs (44 atoms, 80 k-points, spin-polarised): from 59 s (bands at 17 k-points) to 2.5 min (bands at 116 k-points) on 16 vCPUs (AMD EPYC), summing to 5.9 min.", "PBEsol+U DFPT permittivity and Born charges with their ground state (44 atoms, 30 k-points, spin-polarised): 26 min on 16 vCPUs (AMD EPYC).", "phono3py and FourPhonon, phonon Boltzmann transport with three-phonon scattering and randomly sampled four-phonon processes, after a fit of force constants to given forces (44 atoms, 125 three-phonon q-points): 18 min on 16 vCPUs (AMD EPYC).", "Together these used 1001 vCPU-hours."]}}